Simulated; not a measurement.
{"material": "Pb(001) on LiF(110) (rock salt structure)", "family": "metal films on oxides and halides", "design": {"metal": "Pb(001)", "substrate": "LiF(110)"}, "interface": "Pb(001) on LiF(110) (rock salt structure)", "metal_structure": "fcc", "model": "A clean film on a clean face, at 0 K. It is strained to a common cell with at least six of its atoms to a layer, and never to a smaller one or a multiple of that, even where the two lattices match, so it usually meets the face at many different sites. The work of adhesion is the work to part them, or twice the metal's surface energy if that is less. The contact angle follows from it by the Young–Dupré equation.", "method": "r²SCAN+rVV10 with PAW, in the DFT code. The learned potential PET-MAD searched for the face's reconstruction and the film's placing, and DFT relaxed the lowest that it found, with the ceramic's lower half held and the film's outer layers rigid. There is no dipole correction. Each material's crystal, the ceramic's surface energy and the metal's were calculated once beforehand, and aren't among this design's timed runs. The crystals are from the DFT code, and a surface energy whose method isn't given above is from the DFT code.", "check_against_measurements": {"summary": "The work of adhesion was compared with published wetting, mostly read at second hand (Harding 1970, Ogino 1973, Li 1992, Gladkikh 2015, and others). Nearly all is of liquid drops, whose works were divided by 0.78, the median ratio of the liquids' measured tensions to the calculated surface energies. On 46 pairs, changes were 0.73 J/m² off, against 0.84 for predicting none, but changes of substrate alone were no better than predicting none, and Fe, Co and Ni on silica came out about 1 J/m² too low. So the least change is supported only for a change of metal. A single contact angle, fitted to all pairs, does better, at 0.60. Pairs that reacted in the laboratory were left out, though some are allowed here, such as Ti on MgO. The angle was not scored, and the height and the barrier are unchecked. Three pairs that were found later, on Y₂O₃ and BaTiO₃, were missed by 0.4 to 0.6 J/m², and leave those figures nearly as they are. Only 16 of the listed crystals were compared, so the rest are unchecked, as are films of Sb, Bi and compounds.", "properties": {"work of adhesion": {"bar": "missed, with an error in a change of 0.73 J/m² where at most 0.45 was allowed, and 73% of signs right where 80% were needed", "least_change_taken_as_resolved": "0.8 J/m²"}}, "failed": {"a work of adhesion's change between two substrates": "an error in a change of 0.68 J/m², against a bar of 0.45 and 0.60 for predicting no change"}}, "work_of_adhesion_J_per_m2": 0.28, "work_to_part_J_per_m2": 0.28, "work_to_part_before_sides_relax_J_per_m2": 0.29, "work_to_part_by_PET_MAD_J_per_m2": 0.17, "given_back_as_sides_relax_J_per_m2": {"film": 0.0, "ceramic": 0.0}, "contact_angle_degrees": 113, "metal_surface_energy_J_per_m2": 0.47, "ceramic_surface_energy_mean_of_both_faces_J_per_m2": 1.05, "first_layer_above_highest_ceramic_atom_angstrom": 2.95, "first_layer_to_nearest_ceramic_atom": {"Pb–F": {"least_angstrom": 3.06, "mean_angstrom": 3.28, "film_atoms": 8, "film_atoms_near_the_least": 6, "near_means_within_angstrom": 0.35}, "Pb–Li": {"least_angstrom": 3.23, "mean_angstrom": 3.39, "film_atoms": 8, "film_atoms_near_the_least": 7, "near_means_within_angstrom": 0.35}}, "in_the_top_angstrom_of_a_cell_of_the_bare_face": "1 F and 1 Li", "area_angstrom2": 100.5, "film_principal_strains": [0.0419, -0.0177], "angle_as_laid_between_film_shortest_in_plane_bond_and_face_shortest_repeat_degrees": 8.0, "k_mesh": [5, 2, 1], "electron_barrier_with_HSE06_edges_eV": 6.01, "ceramic_HSE06_gap_on_its_mesh_eV": 11.78, "barrier_range_over_the_middle_atoms_eV": 0.37, "barrier_definition": "The bulk's HSE06 conduction edge, lined up on the electrostatic potential at the slab's middle atoms, less the slab's r²SCAN+rVV10 Fermi level. The range is the span of those atoms' line-ups. That span is between single sites of a thin, relaxed slab, and isn't the mean's error. In 173 test designs the innermost atoms alone moved the mean by at most about 0.25 eV.", "structure_relaxed_by_PET_MAD": {"cell_angstrom": [[2.81, 3.973, 0.0], [-16.857, 11.92, 0.0], [0.0, 0.0, 28.48]], "elements": ["F", "F", "F", "F", "F", "F", "F", "F", "F", "Li", "Li", "Li", "Li", "Li", "Li", "Li", "Li", "Li", "F", "F", "F", "F", "F", "F", "F", "F", "F", "Li", "Li", "Li", "Li", "Li", "Li", "Li", "Li", "Li", "F", "F", "F", "F", "F", "F", "F", "F", "F", "Li", "Li", "Li", "Li", "Li", "Li", "Li", "Li", "Li", "F", "F", "F", "F", "F", "F", "F", "F", "F", "Li", "Li", "Li", "Li", "Li", "Li", "Li", "Li", "Li", "F", "F", "F", "F", "F", "F", "F", "F", "F", "Li", "Li", "Li", "Li", "Li", "Li", "Li", "Li", "Li", "F", "F", "F", "F", "F", "F", "F", "F", "F", "Li", "Li", "Li", "Li", "Li", "Li", "Li", "Li", "Li", "Pb", "Pb", "Pb", "Pb", "Pb", "Pb", "Pb", "Pb", "Pb", "Pb", "Pb", "Pb", "Pb", "Pb", "Pb", "Pb", "Pb", "Pb", "Pb", "Pb", "Pb", "Pb", "Pb", "Pb", "Pb", "Pb", "Pb", "Pb", "Pb", "Pb", "Pb", "Pb"], "positions_angstrom": [[-14.051, 13.907, 5.5], [-11.241, 9.934, 5.5], [-11.241, 13.907, 5.5], [-8.432, 9.934, 5.5], [-5.622, 5.961, 5.5], [-5.622, 9.934, 5.5], [-2.813, 5.961, 5.5], [-0.003, 1.988, 5.5], [-0.003, 5.961, 5.5], [-14.048, 11.913, 5.62], [-8.429, 11.913, 5.62], [-11.239, 11.913, 5.62], [-8.429, 7.94, 5.62], [-2.81, 7.94, 5.62], [-5.62, 7.94, 5.62], [-2.81, 3.967, 5.62], [-14.048, 15.887, 5.62], [-0.001, 3.967, 5.62], [-12.645, 11.921, 6.854], [-9.836, 7.948, 6.854], [-9.836, 11.921, 6.854], [-7.026, 7.948, 6.854], [-4.217, 3.974, 6.854], [-4.217, 7.948, 6.854], [-1.407, 3.974, 6.854], [-15.455, 11.921, 6.854], [1.402, 3.974, 6.854], [-12.647, 13.904, 6.802], [-9.837, 9.931, 6.802], [-12.647, 9.931, 6.802], [-7.028, 9.931, 6.802], [-4.218, 5.958, 6.802], [-7.028, 5.958, 6.802], [-1.409, 5.958, 6.802], [1.401, 1.984, 6.802], [-1.409, 1.984, 6.802], [-14.048, 13.906, 8.314], [-11.238, 9.933, 8.314], [-14.048, 9.933, 8.314], [-8.428, 9.933, 8.314], [-5.619, 5.96, 8.314], [-8.428, 5.96, 8.314], [-2.81, 5.96, 8.314], [0.0, 1.987, 8.314], [-2.81, 1.987, 8.314], [-14.048, 11.92, 8.314], [-11.238, 7.946, 8.314], [-11.238, 11.92, 8.314], [-8.428, 7.946, 8.314], [-5.619, 3.973, 8.314], [-5.619, 7.946, 8.314], [-2.81, 3.973, 8.314], [0.0, 0.0, 8.314], [-0.0, 3.973, 8.314], [-12.642, 11.918, 9.73], [-9.837, 7.957, 9.727], [-9.836, 11.926, 9.73], [-7.026, 7.958, 9.727], [-4.214, 3.973, 9.726], [-4.217, 7.953, 9.726], [-1.404, 3.966, 9.727], [-15.449, 11.912, 9.73], [1.407, 3.963, 9.727], [-12.647, 13.904, 9.656], [-9.827, 9.935, 9.654], [-12.642, 9.934, 9.657], [-7.013, 9.935, 9.652], [-4.212, 5.959, 9.67], [-7.015, 5.959, 9.663], [-1.409, 5.961, 9.669], [1.395, 1.985, 9.652], [-1.414, 1.986, 9.66], [-14.043, 13.892, 11.16], [-11.241, 9.942, 11.169], [-11.238, 13.904, 11.172], [-8.434, 9.954, 11.155], [-5.62, 5.981, 11.169], [-5.619, 9.962, 11.156], [-2.81, 5.959, 11.174], [0.0, 1.963, 11.154], [-0.003, 5.939, 11.166], [-14.048, 11.908, 11.187], [-8.426, 11.935, 11.184], [-11.237, 11.921, 11.189], [-8.414, 7.963, 11.184], [-2.802, 7.951, 11.225], [-5.6, 7.957, 11.206], [-2.818, 3.966, 11.221], [2.801, 3.958, 11.184], [-0.018, 3.962, 11.2], [-12.638, 11.916, 12.56], [-9.845, 7.972, 12.549], [-9.841, 11.929, 12.562], [-7.035, 7.993, 12.552], [-4.213, 3.971, 12.539], [-4.218, 7.982, 12.542], [-1.399, 3.935, 12.547], [-15.441, 11.903, 12.556], [1.416, 3.939, 12.55], [-12.651, 13.884, 12.373], [-9.823, 9.956, 12.366], [-12.641, 9.936, 12.38], [-7.018, 9.965, 12.348], [-4.213, 5.961, 12.387], [-7.023, 5.974, 12.376], [-1.407, 5.954, 12.39], [-15.458, 13.88, 12.351], [-1.405, 1.967, 12.368], [-11.148, 11.954, 15.321], [-7.669, 12.358, 15.362], [-15.308, 15.103, 15.414], [-11.823, 15.539, 15.344], [-19.581, 17.942, 15.61], [-16.025, 18.561, 15.528], [-23.849, 20.747, 15.434], [-20.306, 21.316, 15.565], [-9.749, 13.949, 17.715], [-9.109, 10.457, 17.729], [-13.854, 16.951, 17.749], [-13.189, 13.472, 17.72], [-18.156, 19.909, 17.854], [-17.371, 16.449, 17.809], [-22.487, 22.873, 17.768], [-21.752, 19.411, 17.831], [-11.15, 11.975, 20.503], [-7.638, 12.472, 20.503], [-15.364, 14.955, 20.503], [-11.852, 15.452, 20.503], [-19.578, 17.935, 20.503], [-16.066, 18.432, 20.503], [-23.792, 20.915, 20.503], [-20.28, 21.412, 20.503], [-9.745, 13.962, 22.98], [-9.042, 10.485, 22.98], [-13.959, 16.942, 22.98], [-13.257, 13.465, 22.98], [-18.173, 19.922, 22.98], [-17.471, 16.445, 22.98], [-22.388, 22.902, 22.98], [-21.685, 19.425, 22.98]]}, "structure_relaxed_by_DFT": {"cell_angstrom": [[2.81, 3.973, 0.0], [-16.857, 11.92, 0.0], [0.0, 0.0, 28.48]], "elements": ["F", "F", "F", "F", "F", "F", "F", "F", "F", "Li", "Li", "Li", "Li", "Li", "Li", "Li", "Li", "Li", "F", "F", "F", "F", "F", "F", "F", "F", "F", "Li", "Li", "Li", "Li", "Li", "Li", "Li", "Li", "Li", "F", "F", "F", "F", "F", "F", "F", "F", "F", "Li", "Li", "Li", "Li", "Li", "Li", "Li", "Li", "Li", "F", "F", "F", "F", "F", "F", "F", "F", "F", "Li", "Li", "Li", "Li", "Li", "Li", "Li", "Li", "Li", "F", "F", "F", "F", "F", "F", "F", "F", "F", "Li", "Li", "Li", "Li", "Li", "Li", "Li", "Li", "Li", "F", "F", "F", "F", "F", "F", "F", "F", "F", "Li", "Li", "Li", "Li", "Li", "Li", "Li", "Li", "Li", "Pb", "Pb", "Pb", "Pb", "Pb", "Pb", "Pb", "Pb", "Pb", "Pb", "Pb", "Pb", "Pb", "Pb", "Pb", "Pb", "Pb", "Pb", "Pb", "Pb", "Pb", "Pb", "Pb", "Pb", "Pb", "Pb", "Pb", "Pb", "Pb", "Pb", "Pb", "Pb"], "positions_angstrom": [[-14.051, 13.907, 5.5], [-11.241, 9.934, 5.5], [-11.241, 13.907, 5.5], [-8.432, 9.934, 5.5], [-5.622, 5.961, 5.5], [-5.622, 9.934, 5.5], [-2.813, 5.961, 5.5], [-0.003, 1.988, 5.5], [-0.003, 5.961, 5.5], [-14.048, 11.913, 5.62], [-8.429, 11.913, 5.62], [-11.239, 11.913, 5.62], [-8.429, 7.94, 5.62], [-2.81, 7.94, 5.62], [-5.62, 7.94, 5.62], [-2.81, 3.967, 5.62], [-14.048, 15.887, 5.62], [-0.001, 3.967, 5.62], [-12.645, 11.921, 6.854], [-9.836, 7.948, 6.854], [-9.836, 11.921, 6.854], [-7.026, 7.948, 6.854], [-4.217, 3.974, 6.854], [-4.217, 7.948, 6.854], [-1.407, 3.974, 6.854], [-15.455, 11.921, 6.854], [1.402, 3.974, 6.854], [-12.647, 13.904, 6.802], [-9.837, 9.931, 6.802], [-12.647, 9.931, 6.802], [-7.028, 9.931, 6.802], [-4.218, 5.958, 6.802], [-7.028, 5.958, 6.802], [-1.409, 5.958, 6.802], [1.401, 1.984, 6.802], [-1.409, 1.984, 6.802], [-14.048, 13.906, 8.314], [-11.238, 9.933, 8.314], [-14.048, 9.933, 8.314], [-8.428, 9.933, 8.314], [-5.619, 5.96, 8.314], [-8.428, 5.96, 8.314], [-2.81, 5.96, 8.314], [0.0, 1.987, 8.314], [-2.81, 1.987, 8.314], [-14.048, 11.92, 8.314], [-11.238, 7.946, 8.314], [-11.238, 11.92, 8.314], [-8.428, 7.946, 8.314], [-5.619, 3.973, 8.314], [-5.619, 7.946, 8.314], [-2.81, 3.973, 8.314], [0.0, 0.0, 8.314], [0.0, 3.973, 8.314], [-12.642, 11.918, 9.694], [-9.838, 7.95, 9.686], [-9.835, 11.922, 9.692], [-7.028, 7.948, 9.684], [-4.214, 3.974, 9.688], [-4.217, 7.947, 9.687], [-1.402, 3.973, 9.686], [-15.449, 11.916, 9.688], [1.409, 3.971, 9.683], [-12.645, 13.907, 9.663], [-9.831, 9.933, 9.661], [-12.643, 9.933, 9.666], [-7.018, 9.93, 9.658], [-4.212, 5.958, 9.671], [-7.018, 5.954, 9.663], [-1.408, 5.963, 9.67], [1.4, 1.989, 9.658], [-1.411, 1.992, 9.661], [-14.045, 13.9, 11.124], [-11.24, 9.937, 11.135], [-11.238, 13.904, 11.137], [-8.433, 9.939, 11.121], [-5.62, 5.96, 11.126], [-5.622, 9.936, 11.115], [-2.81, 5.961, 11.133], [0.003, 1.984, 11.115], [0.001, 5.96, 11.123], [-14.048, 11.916, 11.176], [-8.428, 11.924, 11.172], [-11.239, 11.921, 11.181], [-8.423, 7.946, 11.168], [-2.808, 7.944, 11.198], [-5.613, 7.94, 11.182], [-2.813, 3.978, 11.196], [2.805, 3.973, 11.166], [-0.007, 3.979, 11.179], [-12.645, 11.92, 12.488], [-9.835, 7.946, 12.464], [-9.832, 11.921, 12.484], [-7.033, 7.948, 12.459], [-4.214, 3.973, 12.48], [-4.224, 7.952, 12.474], [-1.396, 3.969, 12.47], [-15.454, 11.92, 12.468], [1.41, 3.973, 12.457], [-12.654, 13.9, 12.37], [-9.824, 9.941, 12.364], [-12.642, 9.935, 12.383], [-7.019, 9.936, 12.345], [-4.218, 5.958, 12.387], [-7.029, 5.959, 12.359], [-1.401, 5.964, 12.381], [-15.46, 13.902, 12.348], [-1.402, 1.988, 12.352], [-11.147, 11.971, 15.389], [-7.632, 12.465, 15.414], [-15.368, 14.964, 15.444], [-11.855, 15.443, 15.404], [-19.58, 17.932, 15.476], [-16.087, 18.443, 15.468], [-23.782, 20.892, 15.448], [-20.26, 21.389, 15.468], [-9.746, 13.959, 17.722], [-9.06, 10.508, 17.718], [-13.934, 16.903, 17.711], [-13.239, 13.434, 17.719], [-18.171, 19.914, 17.709], [-17.456, 16.411, 17.708], [-22.407, 22.929, 17.709], [-21.695, 19.443, 17.707], [-11.148, 11.972, 20.35], [-7.636, 12.468, 20.35], [-15.362, 14.951, 20.35], [-11.85, 15.448, 20.35], [-19.576, 17.931, 20.35], [-16.064, 18.428, 20.35], [-23.79, 20.911, 20.35], [-20.278, 21.408, 20.35], [-9.743, 13.958, 22.826], [-9.04, 10.482, 22.826], [-13.957, 16.938, 22.826], [-13.255, 13.462, 22.826], [-18.171, 19.918, 22.826], [-17.469, 16.441, 22.826], [-22.386, 22.898, 22.826], [-21.683, 19.421, 22.826]]}, "run_times": ["search of a film's placings with PET-MAD (140 atoms): 74 s on 16 vCPUs (AMD EPYC).", "r²SCAN+rVV10 relaxation of a slab, 5 runs (32 to 140 atoms): 52 to 299 s each on 16 vCPUs (AMD EPYC, Intel Xeon).", "r²SCAN+rVV10 relaxation of a joined cell (140 atoms): 367 s on 16 vCPUs (Intel Xeon).", "r²SCAN+rVV10 relaxation of a bare slab, 2 runs (108 atoms): 105 to 111 s each on 16 vCPUs (Intel Xeon).", "r²SCAN+rVV10 relaxation of a bare film in the DFT code, 2 runs (32 atoms): 84 to 248 s each on 16 vCPUs (AMD EPYC, Intel Xeon).", "r²SCAN+rVV10 single point of a crystal (2 atoms): 6 s on 16 vCPUs (Intel Xeon).", "HSE06 single point of a crystal (2 atoms): 11 s on 16 vCPUs (Intel Xeon).", "r²SCAN+rVV10 single point of a joined cell (140 atoms): 166 s on 16 vCPUs (Intel Xeon)."]}